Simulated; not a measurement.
{"formula": "As2SeS2", "space_group": "P2_1/c", "property": "point defect", "of": {"defect": "F on S's site", "site": ["S", "4e", 0.3688, 0.6313, 0.3831]}, "method": {"name": "HSE06 supercell at one k-point, with the atoms held where r²SCAN+rVV10 left them after a search in PBEsol, and corrected for its size", "program": "VASP 6.6.1, with our DFT code for the band gap and the permittivities, and pydefect 0.10.1 for the correction"}, "notes": ["Charges from +1 to −1 were calculated, in a supercell of 60 atoms whose images lie 9.5 Å apart. There, at one mean-value k-point, away from Γ, VASP relaxed twelve defect structures with PBEsol, and then, with r²SCAN+rVV10, the best at each charge that the defect held. A relaxation stops, often at its first step in the second functional, once it is predicted to gain under 4 meV more in the first or 8 meV in the second, and that gain is counted. One that runs out of steps may have up to 50 meV left. The size correction (after Kumagai and Oba) uses a static permittivity of 7.8 to 15.4 by axis. Of two sites it is on the one that is lowest at a charge of +1, by 0.30 eV in PBEsol. Its other charges were started only there, and on another site its levels may differ.", "Only the nearest neighbours are listed, so longer bonds may be left out.", "The remaining notes are on the crystal's structure and ground state.", "The gap in r²SCAN+rVV10 is typically 20 to 30% too narrow, by our tests."], "caution": "The crystal's structure or ground state is in some doubt; see the notes after the results.", "structure": {"cell": {"a": 4.483, "b": 9.459, "c": 11.922, "beta": 107.48}, "sites": [["As", "4e", 0.053, 0.1288, 0.2786], ["As", "4e", 0.288, 0.673, 0.9832], ["Se", "4e", 0.1803, 0.0825, 0.6633], ["S", "4e", 0.0603, 0.7044, 0.5987], ["S", "4e", 0.3688, 0.6313, 0.3831]], "relaxed_in": "r²SCAN+rVV10", "starting_structure": "a calculated one from the Materials Project"}, "values": {"host_band_gap_eV": 1.79, "stable_charges": [1, -1], "further_charges_may_be_stable": true, "transition_levels": [{"charges": "+1/-1", "above_valence_band_eV": 1.21, "below_conduction_band_eV": 0.58}]}, "ground_state": {"method": "r²SCAN+rVV10", "program": "our DFT code", "energy_above_hull_meV_per_atom": 20, "magnetic_order": "none"}, "notes_on_the_results": {"notes": ["VASP then ran HSE06 on three of the defect's structures and on the perfect cell, with the atoms held. Those are the states that were stable in r²SCAN or might become so, and the hybrid hasn't tested any other charge. The valence-band top is the perfect cell's highest level, moved by r²SCAN's step from its k-point to the true top, and the gap of 1.8 eV is HSE06's by our DFT code.", "As the Fermi level rises through the gap, the defect's charge goes from +1 to −1. (+1/−1) lies 1.21 eV above the valence-band top and 0.58 eV below the conduction-band bottom. It takes more than one electron at once, but there the charge 0 lies 0.04 eV higher, so near that a negative U isn't shown.", "Counting from the valence-band top, the study from r²SCAN+rVV10's energies, in the same gap, has (+1/−1) at 1.19 eV.", "At a charge of +1, it has 1 As at 1.79 Å, where S had 2 As at 2.26 to 2.29 Å (of which 1 As is now 2.98 Å away), and lies 0.5 Å off the site. At a charge of −1, it has 1 As at 1.81 Å, where S had 2 As at 2.26 to 2.29 Å (of which 1 As is now 3.07 Å away), and lies 0.7 Å off the site.", "The remaining notes are on the crystal's structure and ground state.", "The crystal's relaxation moved far from the starting structure.", "The crystal lies 20 meV per atom above another structure of this formula, one from our own calculations in space group P2_1/c too but with its atoms arranged differently."], "on_the_method": {"known_error": "Twenty donors' levels were 0.13 eV from measured ones on average, but the eight deeper than 0.1 eV were 0.3 off and the worst 1.2."}}, "run_times": {"this_property": ["Our DFT code, r²SCAN single point (20 atoms, 20 k-points): 13 s on 4 vCPUs (AMD EPYC).", "Our DFT code, r²SCAN single point (20 atoms, 84 k-points): 14 s on 16 vCPUs (AMD EPYC).", "Our DFT code, r²SCAN single point with band energies, 2 runs (20 atoms, 20 k-points): 9 s (bands at 19 k-points) and 15 s (bands at 63 k-points) on 16 vCPUs (AMD EPYC).", "Our DFT code, HSE06 single point with band energies (20 atoms, 45 k-points, bands at 2 k-points): 3.9 min on 32 vCPUs (AMD EPYC).", "Our DFT code, r²SCAN single point with band energies (20 atoms, 48 k-points, bands at 4 k-points): 9 s on 16 vCPUs (AMD EPYC).", "Our DFT code, r²SCAN DFPT Γ-point phonons, permittivity and Born charges with their ground state (20 atoms, 48 k-points, further k-points of its own for the field's response): 2.5 min on 16 vCPUs (AMD EPYC).", "pydefect, finite-size charge corrections, 13 runs: 2 to 4 s each on 4 vCPUs, summing to 35 s.", "Its runs, timed or not, include those on the perfect crystal, and the semilocal search for the defect's structures."]}}